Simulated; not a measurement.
{"series": "Ge on Zn's site in different crystals, at a charge of +2, as a scatterer of heat", "what_changes": "the host, in order of its own conductivity", "about": "These values are gathered from the members' own records, and the series may have further members that aren't given here. A pair of members is compared in the methods that have both. The methods disagree on it if two put it in opposite orders, each by more than any stated margin, and it's otherwise too close to tell if one is within that margin. Signs are counted likewise. A percentage is null where the mean size is within the margin. Agreement between methods doesn't show that they're right.", "quantities": [{"quantity": "the thermal resistivity that 1e20 defects per cm³ add at 300 K, in m K/kW", "methods_and_checks": ["Each value is from VASP's force constants in that method, our T-matrix for one defect, and phono3py's Boltzmann equation, with our own sum over the three lowest branches. HSE06 and PBEsol take part of their force constants from r²SCAN, so the three aren't independent. Scattering by free carriers is left out, and for dopants that give them the measured added resistivity is typically four times r²SCAN's. For other impurities r²SCAN's is typically off by a factor of 1.6, either way. Both missed our pass mark of 1.5. Defects nearly always lower the conductivity, so the tally of signs says little here."], "members": [{"member": "ZnSe", "r²SCAN": 12.5, "HSE06": 15.4, "PBEsol": 9.42}, {"member": "ordered InGaZnO4", "r²SCAN": 7.14, "HSE06": 7.79, "PBEsol": 6.59}, {"member": "ZnO", "r²SCAN": 6.8, "HSE06": 6.01, "PBEsol": 6.52}], "agreement": {"all methods": {"on_each_member's_sign": {"agree": 3, "disagree": 0}, "on_each_pair's_order": {"agree": 3, "disagree": 0}}, "HSE06 against r²SCAN": {"on_each_member's_sign": {"agree": 3, "disagree": 0}, "on_each_pair's_order": {"agree": 3, "disagree": 0}, "mean_difference": 0.92, "mean_absolute_difference_as_percent_of_the_mean_size": 16.4, "mean_absolute_difference_in_changes_between_members_as_percent_of_their_mean_size": 64.7}, "PBEsol against r²SCAN": {"on_each_member's_sign": {"agree": 3, "disagree": 0}, "on_each_pair's_order": {"agree": 3, "disagree": 0}, "mean_difference": -1.3, "mean_absolute_difference_as_percent_of_the_mean_size": 14.8, "mean_absolute_difference_in_changes_between_members_as_percent_of_their_mean_size": 49.1}}}, {"quantity": "the fall in the conductivity, as a mean over directions, at 300 K with 1e20 defects per cm³, in per cent", "methods_and_checks": ["Each value is from VASP's force constants in that method, our T-matrix for one defect, and phono3py's Boltzmann equation, with our own sum over the three lowest branches. HSE06 and PBEsol take part of their force constants from r²SCAN, so the three aren't independent. Scattering by free carriers is left out, and for dopants that give them the measured added resistivity is typically four times r²SCAN's. For other impurities r²SCAN's is typically off by a factor of 1.6, either way. Both missed our pass mark of 1.5. Defects nearly always lower the conductivity, so the tally of signs says little here."], "members": [{"member": "ZnSe", "r²SCAN": 18.9, "HSE06": 21.6, "PBEsol": 15.0}, {"member": "ordered InGaZnO4", "r²SCAN": 15.0, "HSE06": 16.6, "PBEsol": 13.3}, {"member": "ZnO", "r²SCAN": 23.7, "HSE06": 23.7, "PBEsol": 22.3}], "agreement": {"margin": 1.0, "all methods": {"on_each_member's_sign": {"agree": 3, "disagree": 0}, "on_each_pair's_order": {"agree": 3, "disagree": 0}}, "HSE06 against r²SCAN": {"on_each_member's_sign": {"agree": 3, "disagree": 0}, "on_each_pair's_order": {"agree": 3, "disagree": 0}, "mean_difference": 1.43, "mean_absolute_difference_as_percent_of_the_mean_size": 7.5, "mean_absolute_difference_in_changes_between_members_as_percent_of_their_mean_size": 31.0}, "PBEsol against r²SCAN": {"on_each_member's_sign": {"agree": 3, "disagree": 0}, "on_each_pair's_order": {"agree": 3, "disagree": 0}, "mean_difference": -2.33, "mean_absolute_difference_as_percent_of_the_mean_size": 12.2, "mean_absolute_difference_in_changes_between_members_as_percent_of_their_mean_size": 28.7}}}, {"quantity": "the guest's mean stiffness against being moved alone, as a change in per cent from that of the atom that it replaces", "methods_and_checks": ["Each value is from VASP's force constants in that method, our T-matrix for one defect, and phono3py's Boltzmann equation, with our own sum over the three lowest branches. HSE06 and PBEsol take part of their force constants from r²SCAN, so the three aren't independent. Scattering by free carriers is left out, and for dopants that give them the measured added resistivity is typically four times r²SCAN's. For other impurities r²SCAN's is typically off by a factor of 1.6, either way. Both missed our pass mark of 1.5."], "members": [{"member": "ZnSe", "r²SCAN": 96.0, "HSE06": 110.0, "PBEsol": 81.0}, {"member": "ordered InGaZnO4", "r²SCAN": 208.0, "HSE06": 213.0, "PBEsol": 189.0}, {"member": "ZnO", "r²SCAN": 202.0, "HSE06": 212.0, "PBEsol": 188.0}], "agreement": {"margin": 2.0, "all methods": {"on_each_member's_sign": {"agree": 3, "disagree": 0}, "on_each_pair's_order": {"agree": 2, "disagree": 0, "too_close_to_tell": 1}}, "HSE06 against r²SCAN": {"on_each_member's_sign": {"agree": 3, "disagree": 0}, "on_each_pair's_order": {"agree": 2, "disagree": 0, "too_close_to_tell": 1}, "mean_difference": 9.67, "mean_absolute_difference_as_percent_of_the_mean_size": 5.7, "mean_absolute_difference_in_changes_between_members_as_percent_of_their_mean_size": 8.0}, "PBEsol against r²SCAN": {"on_each_member's_sign": {"agree": 3, "disagree": 0}, "on_each_pair's_order": {"agree": 2, "disagree": 0, "too_close_to_tell": 1}, "mean_difference": -16.0, "mean_absolute_difference_as_percent_of_the_mean_size": 9.5, "mean_absolute_difference_in_changes_between_members_as_percent_of_their_mean_size": 4.5}}}]}